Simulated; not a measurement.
{"formula": "Y8SnAs3Te4", "space_group": "R-3m", "property": "Mössbauer parameters", "of": {"nucleus": "119Sn"}, "method": {"name": "r²SCAN+rVV10", "program": "dft", "known_error": "In our tests its isomer shifts missed 27 measured ones by 0.12 mm/s on average, and its splittings were typically a quarter off, and too large for tin(II)."}, "notes": ["The parameters are for atoms at rest. Velocities are for the γ ray of 23.87 keV. The splitting has the sign of eQVzz, for the excited level's tabulated quadrupole moment Q of −132 mb (Stone, IAEA, INDC(NDS)-0833, 2021).", "The isomer shift is against CaSnO₃ or SnO₂, from the density at the nucleus by a straight line that is fitted to the measured shifts of 27 sites. How well it ranks similar crystals hasn't been tested.", "Spin–orbit coupling is left out, which can move the gradients at and beside Sn and Te. In our tests it moved some heavy elements' by next to nothing, and Bi's in Bi₂Se₃ by over half."], "values": {"sites": {"Sn": {"isomer_shift_mm_per_s": 1.88, "quadrupole_splitting_mm_per_s": -0.12, "Vzz_1e21_V_per_m2": 1.41, "asymmetry": 0, "Vzz_axis": "along c"}}}, "structure": {"cell": {"a": 8.482, "c": 21.121}, "sites": [["Y", "6c", 0, 0, 0.2602], ["Y", "18h", 0.163, 0.837, 0.5917], ["Sn", "3a", 0, 0, 0], ["As", "9e", 0.5, 0, 0], ["Te", "3b", 0, 0, 0.5], ["Te", "9d", 0.5, 0, 0.5]], "relaxed_in": "r²SCAN+rVV10", "starting_structure": "a calculated one from the Alexandria database"}, "ground_state": {"method": "r²SCAN+rVV10", "program": "dft", "energy_above_hull_meV_per_atom": 18, "magnetic_order": "none"}, "notes_on_the_results": {"notes": ["By Löwdin's projections, Sn's valence shell holds 1.34 s and 3.41 p electrons, of which the p orbital along the axis of Vzz holds 1.14 electrons, and the two across it 1.13 each on average. These counts move charge from anions to cations, so they compare only between sites with like neighbours, and to about 0.03 electron. In our tests an imbalance of under 0.2 electron followed the gradient poorly. In a few test crystals an s electron was worth about +3.6 mm/s of shift, and a p electron −0.4."]}, "run_times": {"this_property": ["r²SCAN+rVV10 single point with electric field gradients, 2 runs (16 atoms): 17 s (432 k-points) and 17 s (6×6×6 k-mesh) on 16 vCPUs (AMD EPYC).", "r²SCAN+rVV10 single point (16 atoms, 8×8×8 k-mesh): 39 s on 16 vCPUs (Intel Xeon).", "Together these used 19 vCPU-minutes."]}}